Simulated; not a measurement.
{"title": "AsH₃(g) → AsH₂* + H*, at the two atoms of one dimer (bare Ge and bare Ge) on Si₀.₇₅Ge₀.₂₅(001)-2×1, strained to the lattice of Si (−1.0%)", "sort": "dissociative adsorption", "process": "epitaxy on Si₀.₇₅Ge₀.₂₅ from the vapour, or its doping, pretreatment or contamination", "equation": "AsH₃(g) → AsH₂* + H*", "surface": "Si₀.₇₅Ge₀.₂₅(001)-2×1, strained to the lattice of Si (−1.0%): rows of dimers, eight to a cell. It is clean. The site is the two atoms of one dimer (Ge and Ge), which are bare. In the equation, * marks a group on the surface.", "molecules": ["arsine"], "series": [{"series": "dissociative adsorption, as the crystal changes (reaction: AsH₃(g) → AsH₂* + H*; face: (001)-2×1; cover of the other sites: none; strain: that of growth on Si; at the two atoms of one dimer (bare Ge and bare Ge))", "what_changes": "the crystal", "here": "Si₀.₇₅Ge₀.₂₅"}, {"series": "dissociative adsorption, as the site's atoms change (reaction: AsH₃(g) → AsH₂* + H*; crystal: Si₀.₇₅Ge₀.₂₅; face: (001)-2×1; cover of the other sites: none; site: the two atoms of one dimer; strain: that of growth on Si)", "what_changes": "the site's atoms", "here": "at the two atoms of one dimer (bare Ge and bare Ge)"}, {"series": "dissociative adsorption, as the reaction changes (crystal: Si₀.₇₅Ge₀.₂₅; face: (001)-2×1; cover of the other sites: none; strain: that of growth on Si; at the two atoms of one dimer (bare Ge and bare Ge))", "what_changes": "the reaction", "here": "AsH₃(g) → AsH₂* + H*"}], "method": {"slab": "The slab has 7 atomic layers, and was built, before its strain, at the weighted mean of the r²SCAN+rVV10 lattice constants of Si and Ge. Its atoms are in one fixed random arrangement, apart from the site's, and other arrangements would give other values. Its lowest two layers are held, as is the underside's ending of H. The top's reconstruction and cover were chosen, and weren't tested against others. For this record DFT relaxed all but the 64 held atoms of the slab's 144 (Ge₂₉Si₈₃H₃₂), in a periodic cell of 15.37 by 15.37 Å at 90° (2.36 nm²) that is 25 Å high.", "dft": "Plane-wave PAW DFT in our DFT code, with a cutoff of 510 eV (around which the plane waves fade out), the single k-point (0.25, 0.25), Gaussian smearing of 0.02 eV and a dipole correction. Each gas is one molecule in a box, at the same cutoff. Structures were converged on r²SCAN+rVV10's own forces, to 0.03 eV/Å unless a doubt says otherwise, by our optimiser, in which a learned potential only chooses the next point. Each energy is then a single point with a search for lower electronic states, magnetic ones included. The values in HSE06-D3(BJ), rev-vdW-DF2 and RPBE are such single points on r²SCAN+rVV10's structures, and not those methods' own minima or saddles. RPBE has no dispersion term, so can put a state that dispersion binds, as it does a large adsorbed molecule, far too high.", "search": "Paths were searched with the potential PET-MAD (PET-MAD-S 1.6, learned from r²SCAN without spin), with D3(BJ) added. From 2 choices of reacting atoms it relaxed 214 poses with the bonds half made, tried to climb from 24 of them to saddles, and drove the bonds from 20 other starts, and found 30 paths, repeats included. Some of those tries were on this slab with its other bare atoms of group IV capped by H, since the potential can let them catch the fragments. A saddle from there was only a first guess on the bare slab. 3 of the lowest paths were then tried in DFT. The record gives one that runs downhill from the gas if there is one, and otherwise the lowest, preferring those without side reactions. Each saddle has a negative curvature in DFT, and was followed down on both sides. A lower path, or another reaction altogether, may exist. Any barrier between the gas and the path's start wasn't searched for in DFT.", "zero_point_terms": "They are harmonic, from the vibrations of 10 atoms at and around the reacting bonds, with all the others held. Each is for r²SCAN+rVV10's own states, and needn't suit a method whose value is between others. ", "warnings": "The optimiser's points go through the program's interface for dynamics, which can warn of a trajectory's energy whenever the search jumps to an unrelated structure. A real change of electronic state at a given structure shows against its single point, and is then listed as a doubt."}, "known_errors": ["This sort of step missed our check against measurements. Against 3 measured activation energies of hydrides' and HCl's sticking on Si(001) and Ge(001), with zero-point terms added and the lowest of our mechanisms for each, r²SCAN+rVV10 was off by 0.33 eV on average (98% of their mean size), and too low in each. On the same structures the error was 0.26 eV (77%) in HSE06-D3(BJ), 0.21 eV (62%) in rev-vdW-DF2, 0.19 eV (57%) in RPBE. An apparent activation energy of sticking is only a rough measure of the saddle's energy from the gas.", "In 94 random steps of this kind, a second search with two to four times the tries found a path more than 0.1 eV lower, or one with no barrier, in 6, where barriers averaged 1.0 eV. Six slower ones hadn't ended, and neither search can find a mechanism that wasn't among its routes.", "On our structures, mostly of non-metals, VASP's single points repeated 133 of r²SCAN+rVV10's barriers to 0.008 eV on average (1% of their mean size), and 159 reaction energies to 0.012 eV (1%). A finer k-mesh moved such values by under 0.01 eV on average (under 1%), and by 0.17 eV at most.", "Energies are electronic ones, extrapolated to no smearing, with no zero-point, thermal or entropy terms and no spin–orbit coupling. They hold for this slab and coverage, and the slab's size wasn't varied for this case."], "doubts": ["Some of these results are doubtful; see the notes after them."], "reacting_bonds": {"site_and_mechanism": "AsH₂ goes to a surface Ge atom and H to the other", "bonds_to_form": ["As145–Ge11", "H146–Ge12"], "bonds_to_break": ["As145–H146"]}, "outcome": "One saddle was found on the path.", "values": [{"quantity": "barrier", "definition": "The energy of the saddle less that of the adsorbed complex. The path itself starts 0.10 eV above the latter, and no barrier between those two was calculated.", "eV": {"r²SCAN+rVV10": 0.85, "HSE06-D3(BJ)": 0.98, "rev-vdW-DF2": 0.87, "RPBE": 0.86}, "agreement": "The slab's 3 methods with dispersion span 0.13 eV, or 15% of r²SCAN+rVV10's value.", "zero_point_term_to_add_eV": {"r²SCAN+rVV10": -0.09}}, {"quantity": "saddle's energy from the gas", "definition": "The energy of the saddle less that of the reactants apart. It's negative where the saddle lies below the gas's level.", "eV": {"r²SCAN+rVV10": -0.12, "HSE06-D3(BJ)": -0.18, "rev-vdW-DF2": 0.07, "RPBE": 0.5}, "agreement": "The slab's 3 methods with dispersion disagree on the sign, and span 0.25 eV, or 208% of r²SCAN+rVV10's value. RPBE, without dispersion, has the opposite sign to r²SCAN+rVV10.", "zero_point_term_to_add_eV": {"r²SCAN+rVV10": -0.03}}, {"quantity": "reverse barrier", "definition": "The energy of the saddle less that of the path's end.", "eV": {"r²SCAN+rVV10": 1.67, "HSE06-D3(BJ)": 1.7, "rev-vdW-DF2": 1.54, "RPBE": 1.55}, "agreement": "The slab's 3 methods with dispersion span 0.16 eV, or 10% of r²SCAN+rVV10's value.", "zero_point_term_to_add_eV": {"r²SCAN+rVV10": -0.08}}, {"quantity": "adsorption energy", "definition": "The energy of the adsorbed complex less that of the reactants apart. It's negative where the gas binds, before it reacts. Only places near the reacting sites were searched.", "eV": {"r²SCAN+rVV10": -0.97, "HSE06-D3(BJ)": -1.17, "rev-vdW-DF2": -0.8, "RPBE": -0.36}, "agreement": "The slab's 3 methods with dispersion agree on the sign, and span 0.37 eV, or 38% of r²SCAN+rVV10's value. RPBE, without dispersion, has the same sign as r²SCAN+rVV10.", "zero_point_term_to_add_eV": {"r²SCAN+rVV10": 0.07}}, {"quantity": "reaction energy", "definition": "The energy of the path's end less that of the reactants apart. It's negative where the step releases energy. The product is the minimum in which this path ends, and may not be the lowest.", "eV": {"r²SCAN+rVV10": -1.8, "HSE06-D3(BJ)": -1.89, "rev-vdW-DF2": -1.47, "RPBE": -1.05}, "agreement": "The slab's 3 methods with dispersion agree on the sign, and span 0.42 eV, or 23% of r²SCAN+rVV10's value. RPBE, without dispersion, has the same sign as r²SCAN+rVV10.", "zero_point_term_to_add_eV": {"r²SCAN+rVV10": 0.05}}], "rate_constants": {"about": "log₁₀ of rates in s⁻¹ over one saddle at one site, by harmonic transition-state theory. Each takes its method's energies, and r²SCAN+rVV10's quantum vibrations of the atoms that the zero-point terms cover, with those under 50 cm⁻¹ raised to that. The spread is that of the methods with dispersion. It isn't the whole error, since tunnelling, other paths, anharmonic motion and the other atoms' entropy are left out. None is given where a barrier is too low for the theory, or from a molecule that the method binds by under 3kT. They haven't been checked against measurements, and aren't rates of growth or etching.", "tables": [{"of": "From the gas over the saddle. It's for a free site and an ideal gas at 1 Torr, and holds while adsorbed molecules mostly desorb again. None is given where they would mostly fill the site.", "rates": [{"celsius": 400, "log10_per_second": {"r²SCAN+rVV10": 3.0, "HSE06-D3(BJ)": 3.5, "rev-vdW-DF2": 1.6, "RPBE": -1.6}, "spread_in_decades": 1.9}, {"celsius": 600, "log10_per_second": {"r²SCAN+rVV10": 2.9, "HSE06-D3(BJ)": 3.3, "rev-vdW-DF2": 1.8, "RPBE": -0.7}, "spread_in_decades": 1.5}, {"celsius": 800, "log10_per_second": {"r²SCAN+rVV10": 2.9, "HSE06-D3(BJ)": 3.2, "rev-vdW-DF2": 2.0, "RPBE": 0.0}, "spread_in_decades": 1.2}, {"celsius": 1000, "log10_per_second": {"r²SCAN+rVV10": 2.9, "HSE06-D3(BJ)": 3.2, "rev-vdW-DF2": 2.2, "RPBE": 0.5}, "spread_in_decades": 1.0}]}, {"of": "From the adsorbed complex over the saddle. The molecule can desorb instead, so this doesn't rank gases by how readily they react. ", "rates": [{"celsius": 400, "log10_per_second": {"r²SCAN+rVV10": 6.8, "HSE06-D3(BJ)": 5.7, "rev-vdW-DF2": 6.6, "RPBE": 6.7}, "spread_in_decades": 1.1}, {"celsius": 600, "log10_per_second": {"r²SCAN+rVV10": 8.1, "HSE06-D3(BJ)": 7.3, "rev-vdW-DF2": 8.0, "RPBE": 8.0}, "spread_in_decades": 0.8}, {"celsius": 800, "log10_per_second": {"r²SCAN+rVV10": 9.0, "HSE06-D3(BJ)": 8.3, "rev-vdW-DF2": 8.9, "RPBE": 8.9}, "spread_in_decades": 0.7}, {"celsius": 1000, "log10_per_second": {"r²SCAN+rVV10": 9.5, "HSE06-D3(BJ)": 9.0, "rev-vdW-DF2": 9.5, "RPBE": null}, "spread_in_decades": 0.5}]}, {"of": "Backwards from the path's end over the saddle.", "rates": [{"celsius": 400, "log10_per_second": {"r²SCAN+rVV10": 0.8, "HSE06-D3(BJ)": 0.6, "rev-vdW-DF2": 1.8, "RPBE": 1.7}, "spread_in_decades": 1.2}, {"celsius": 600, "log10_per_second": {"r²SCAN+rVV10": 3.6, "HSE06-D3(BJ)": 3.4, "rev-vdW-DF2": 4.4, "RPBE": 4.3}, "spread_in_decades": 1.0}, {"celsius": 800, "log10_per_second": {"r²SCAN+rVV10": 5.4, "HSE06-D3(BJ)": 5.2, "rev-vdW-DF2": 6.0, "RPBE": 6.0}, "spread_in_decades": 0.8}, {"celsius": 1000, "log10_per_second": {"r²SCAN+rVV10": 6.6, "HSE06-D3(BJ)": 6.5, "rev-vdW-DF2": 7.1, "RPBE": 7.1}, "spread_in_decades": 0.6}]}]}, "notes": ["HSE06-D3(BJ)'s values are less sure, since the program warned of the surface before the step, the saddle, the path's end and the adsorbed complex (dispersion reference change)."], "states": {"about": "All of these are r²SCAN+rVV10's, unless a key names another method. An atom's number is its place in the cell, and a bonded neighbour is any atom within about 1.3 times the sum of the covalent radii, which at a saddle can be a mere contact. Energies count from the surface before the step, with any arriving gas far away. An imaginary wavenumber is from DFT's curvature along a direction that the optimiser's model gave, so its size is a lower limit. Stiff vibrations are the harmonic ones above 1300 cm⁻¹, of the atoms around the reacting bonds alone. Bader's charges are left out where their basins were doubtful, and on a slab with covalent bonds between like atoms, where their signs can mislead. Löwdin's are on another scale, and are too positive by the electrons that their orbitals miss, as their mean shows. A slab's gap and edges are those of the whole thin slab at its k-points, surface states and underside included, so they aren't the material's own. Those points omit Γ, so they can overstate even the slab's gap, and serve only to compare states. Where a molecule has no bound empty level, its LUMO is a state of its box. The dipole is the whole cell's, and is positive where its positive end is on top.", "in_order": [{"state": "the surface before the step", "is": "a minimum", "bonded_neighbours_Å": {"Ge11": "Si27 2.37, Ge23 2.41, Ge12 2.50", "Ge12": "Si28 2.46, Si24 2.47, Ge11 2.50"}, "loewdin_charges_e": {"Ge11": 0.2, "Ge12": -0.13, "mean of all atoms": 0.04}, "gap_eV": {"r²SCAN+rVV10": 0.71, "HSE06-D3(BJ)": 1.09}, "band_edges_from_the_vacuum_eV": {"r²SCAN+rVV10": {"highest_filled": -5.32, "lowest_empty": -4.61}, "HSE06-D3(BJ)": {"highest_filled": -5.47, "lowest_empty": -4.38}}, "dipole_e_Å": -0.24}, {"state": "the arriving gas", "is": "a molecule of AsH₃", "lengths_Å": {"As145–H146": 1.52}, "stiff_vibrations_per_cm": [2189, 2204, 2204], "bonded_neighbours_Å": {"As145": "H148 1.52, H147 1.52, H146 1.52", "H146": "As145 1.52"}, "loewdin_charges_e": {"As145": 0.09, "H146": 0.03, "mean of all atoms": 0.04}, "homo_lumo_gap_eV": {"r²SCAN+rVV10": 6.79, "HSE06-D3(BJ)": 6.85}}, {"state": "the adsorbed complex", "is": "a minimum off the path, the lowest that was found with the gas whole, which may lie at another site", "energy_eV": -0.97, "lengths_Å": {"As145–H146": 1.51, "As145–Si16": 2.42, "As145–Ge32": 3.71}, "stiff_vibrations_per_cm": [2091, 2254, 2273], "bonded_neighbours_Å": {"Si16": "Si28 2.35, Si15 2.42, Ge32 2.40, As145 2.42", "Ge32": "Si47 2.39, Si16 2.40, Si48 2.41, Si4 2.44", "As145": "H148 1.50, H147 1.50, H146 1.51, Si16 2.42", "H146": "As145 1.51"}, "loewdin_charges_e": {"Si16": 0.14, "Ge32": -0.08, "As145": 0.43, "H146": 0.05, "mean of all atoms": 0.04}, "gap_eV": {"r²SCAN+rVV10": 0.72, "HSE06-D3(BJ)": 1.11}, "dipole_e_Å": 0.24, "other_bonds_since_the_reactants": "Si16–As145 formed"}, {"state": "the path's start", "is": "a minimum", "energy_eV": -0.87, "lengths_Å": {"As145–Ge11": 2.52, "H146–Ge12": 4.6, "As145–H146": 1.5}}, {"state": "the saddle", "is": "a saddle", "energy_eV": -0.12, "lengths_Å": {"As145–Ge11": 2.47, "H146–Ge12": 2.01, "As145–H146": 1.7}, "angles_deg": {"H146–As145–Ge11": 83, "As145–H146–Ge12": 119}, "imaginary_wavenumber_per_cm": 861, "stiff_vibrations_per_cm": [2101, 2242], "bonded_neighbours_Å": {"Ge11": "Si27 2.37, Ge23 2.42, Ge12 2.53, As145 2.47", "Ge12": "Si28 2.42, Si24 2.43, Ge11 2.53", "As145": "H148 1.50, H147 1.52, H146 1.70, Ge11 2.47", "H146": "As145 1.70"}, "loewdin_charges_e": {"Ge11": 0.03, "Ge12": -0.16, "As145": 0.26, "H146": 0.06, "mean of all atoms": 0.04}, "gap_eV": {"r²SCAN+rVV10": 0.74, "HSE06-D3(BJ)": 1.12}, "dipole_e_Å": 0.11}, {"state": "the path's end", "is": "a minimum", "energy_eV": -1.8, "lengths_Å": {"As145–Ge11": 2.44, "H146–Ge12": 1.53, "As145–H146": 4.05}, "stiff_vibrations_per_cm": [2070, 2139, 2155], "bonded_neighbours_Å": {"Ge11": "Si27 2.39, Ge23 2.44, Ge12 2.49, As145 2.44", "Ge12": "H146 1.53, Si28 2.39, Si24 2.40, Ge11 2.49", "As145": "H148 1.52, H147 1.52, Ge11 2.44", "H146": "Ge12 1.53"}, "loewdin_charges_e": {"Ge11": 0.06, "Ge12": 0.06, "As145": 0.05, "H146": -0.01, "mean of all atoms": 0.04}, "gap_eV": {"r²SCAN+rVV10": 0.74, "HSE06-D3(BJ)": 1.12}, "dipole_e_Å": -0.21}]}, "structures": {"about": "Positions in Å of the reacting groups and the atoms that hold them, with the vacuum along +z. The slab is periodic in its plane, so two bonded atoms may be printed a cell apart. The minima and saddles are r²SCAN+rVV10's.", "the path's start": "Ge11 8.57 7.74 14.99; Ge12 11.06 7.69 15.61; Ge23 7.80 5.66 13.97; Si24 11.43 5.86 13.98; Si27 7.85 9.75 13.91; Si28 11.43 9.49 13.96; As145 7.20 7.80 17.10; H146 7.37 8.92 18.08; H147 5.70 7.85 16.87; H148 7.29 6.63 18.03", "the saddle": "Ge11 8.44 7.74 15.00; Ge12 10.93 7.70 15.40; Ge23 7.78 5.63 14.01; Si24 11.45 5.81 13.97; Si27 7.84 9.77 13.93; Si28 11.44 9.55 13.93; As145 8.49 7.90 17.46; H146 10.16 8.05 17.22; H147 7.46 8.54 18.38; H148 8.41 6.48 17.94", "the path's end": "Ge11 8.32 7.75 15.22; Ge12 10.80 7.69 15.20; Ge23 7.80 5.70 14.00; Si24 11.43 5.76 13.92; Si27 7.85 9.71 13.95; Si28 11.44 9.59 13.90; As145 7.51 7.93 17.51; H146 11.46 7.70 16.59; H147 6.09 8.13 17.02; H148 7.30 6.42 17.60"}, "notes_on_the_results": {"doubts": ["In the adsorbed complex the molecule is bonded to Si16, outside the named site. So a value that counts from or to that complex isn't this site's own."]}, "run_times": ["relaxations with the learned potential PET-MAD and D3(BJ) (144 atoms): 39 s on 8 vCPUs (AMD EPYC).", "r²SCAN+rVV10 relaxation in our DFT code, with the learned potential PET-MAD choosing the steps, 6 runs (144 to 148 atoms): 60 to 228 s each on 16 vCPUs (AMD EPYC).", "r²SCAN+rVV10 single point in our DFT code, with a search for lower electronic states, 9 runs (144 to 148 atoms): 194 to 289 s each on 16 vCPUs (AMD EPYC).", "search for the step's paths with the learned potential PET-MAD and D3(BJ), 2 runs (148 to 162 atoms): 1,824 to 4,188 s each on 16 vCPUs (AMD EPYC).", "r²SCAN+rVV10 relaxation of a molecule in our DFT code, with the learned potential PET-MAD choosing the steps (4 atoms): 14 s on 8 vCPUs (AMD EPYC).", "r²SCAN+rVV10 single point of a molecule in our DFT code, with a search for lower electronic states (4 atoms): 15 s on 8 vCPUs (AMD EPYC).", "r²SCAN+rVV10 search for saddles and their ends in our DFT code, with the learned potential PET-MAD choosing the steps (148 atoms): 1,447 s on 16 vCPUs (AMD EPYC).", "rev-vdW-DF2 single point of a molecule in our DFT code, with a search for lower electronic states (4 atoms): 11 s on 8 vCPUs (AMD EPYC).", "RPBE single point of a molecule in our DFT code, with a search for lower electronic states (4 atoms): 7 s on 8 vCPUs (AMD EPYC).", "HSE06-D3(BJ) single point of a molecule in our DFT code, with a search for lower electronic states (4 atoms): 12 s on 8 vCPUs (AMD EPYC).", "rev-vdW-DF2 single point in our DFT code, with a search for lower electronic states (144 atoms): 107 s on 16 vCPUs (AMD EPYC).", "RPBE single point in our DFT code, with a search for lower electronic states (144 atoms): 88 s on 16 vCPUs (AMD EPYC).", "HSE06-D3(BJ) single point in our DFT code, with a search for lower electronic states (144 atoms): 26 s on one H200.", "rev-vdW-DF2 single points on 3 structures in our DFT code, with a search for lower electronic states (148 atoms): 422 s on 16 vCPUs (AMD EPYC).", "RPBE single points on 3 structures in our DFT code, with a search for lower electronic states (148 atoms): 218 s on 16 vCPUs (AMD EPYC).", "HSE06-D3(BJ) single points on 3 structures in our DFT code, with a search for lower electronic states (148 atoms): 82 s on one H200.", "r²SCAN+rVV10 force constants by finite differences in our DFT code, 4 runs (144 to 148 atoms): 684 to 1,348 s each on 16 vCPUs (AMD EPYC).", "r²SCAN+rVV10 force constants by finite differences in our DFT code (4 atoms): 38 s on 8 vCPUs (AMD EPYC)."]}